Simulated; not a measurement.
{"formula": "TiCr2", "space_group": "Fd-3m", "property": "surface energy and work function", "of": {"face": "(3 1 1)", "terminations": ["Cr, with Ti at 0.77 Å beneath it as cut", "Ti, with 3 Cr at 0.26 Å beneath it as cut"]}, "method": {"name": "r²SCAN on a slab", "program": "dft", "known_error": "In our r²SCAN tests, work functions were 0.2 eV too low on average and up to 0.7 (37 faces of 16 crystals), and five elements' mean surface energies within 21% of measurement; compounds' are untested."}, "notes": ["The slab has no spin, so any moment that Cr would take up at the face is left out.", "The surface stress is rough: in our test on one face of a metal, it went from 0.8 to 1.9 N/m with the mesh and the thickness.", "The cut breaks 38.9 Ti–Cr (2.83 Å), 18.1 Cr–Cr (2.41 Å) and 7.8 Ti–Ti (2.95 Å) bonds per nm², for the two new faces together.", "The slab's two sides differ, so its energy and stress are their means, and any pair of numbers is in the order of the terminations.", "The slab is bare and stoichiometric. A learned potential (PET-OMat) chose its cut and starting positions, from which r²SCAN relaxed it, with its middle held. A reconstruction may have been missed, and no other thickness was tried.", "The remaining notes are on the crystal's structure and ground state.", "r²SCAN puts the magnetic metals Cr, Fe and Co too low in energy beside many of their compounds, so one that has been made can seem unstable, most of all where that element is among its competing phases."], "structure": {"origin_choice": 2, "cell": {"a": 6.823}, "sites": [["Ti", "8a", 0.125, 0.125, 0.125], ["Cr", "16d", 0.5, 0.5, 0.5]], "relaxed_in": "r²SCAN", "starting_structure": "a calculated one from the Materials Project", "slab": {"atoms": 30, "thickness_A": 10.3, "surface_cell": {"a": 4.82, "b": 8.36, "gamma": 106.8}}}, "values": {"mean_surface_energy_J_per_m2": 3.22, "work_function_eV": [4.01, 4.1], "mean_tensile_surface_stress_averaged_over_directions_N_per_m": 2.0, "outer_atoms_move_out_from_slab_middle_A": [{"Cr": -0.22}, {"Ti": -0.13}]}, "ground_state": {"method": "r²SCAN", "program": "dft", "energy_above_hull_meV_per_atom": 82, "magnetic_order": "none"}, "notes_on_the_results": {"notes": ["Relaxing forms new Cr–Cr bonds of 1.82 Å in place of severed ones.", "Another cut of this face gives 3.21 J/m²."]}, "run_times": {"this_property": ["The learned potential PET-OMat, first guess at the structure, which DFT may not use (6 atoms): 10 s on 4 vCPUs (Intel Xeon).", "The learned potential PET-OMat, screening and relaxations of candidate slabs, 3 runs (at most 112 atoms): from 44 s (1 face) to 4.2 min (7 faces) on 16 vCPUs (AMD EPYC), summing to 5.8 min.", "r²SCAN relaxation in a fixed cell, 6 runs (cell with vacuum): from 88 s (24 atoms, 64 k-points, 7 steps) to 39 min (60 atoms, 20 k-points, 12 steps) on 16 vCPUs (AMD EPYC), summing to 74 min.", "r²SCAN single point, 9 runs: from 45 s (24 atoms, 144 k-points, cell with vacuum) to 5.2 min (60 atoms, 72 k-points, cell with vacuum) on 16 vCPUs, summing to 22 min.", "r²SCAN single point, 3 runs (6 atoms): from 30 s (2,448 k-points) to 92 s (2,688 k-points) on 4 vCPUs (AMD EPYC), summing to 2.5 min.", "Together these used 27 vCPU-hours.", "These runs were for 6 cuts of its faces together."]}}